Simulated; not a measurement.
{"formula": "Ba2SnVO6", "space_group": "I4/mmm", "property": "Bader charges", "method": {"name": "r²SCAN+U (U = 1 eV on V), with Bader's analysis of the density", "program": "our DFT code", "known_error": "In our tests on over 100 crystals, our DFT code's and VASP's mean charges of an element differed by 0.01 e in the median, and by about 0.3 e at most, in perchlorates, where our DFT code's match a calculation with all the electrons."}, "notes": ["Sites are numbered by element in the order of the structure's list, and are given only where an element's atoms differ by 0.05 e or more.", "A Bader charge is not an oxidation state: in a salt it's usually smaller, and in an alloy it also counts how the atoms share the space.", "Our own script averages the atoms' charges, and gives any maximum of the density on a bond between two like atoms of a non-metal or metalloid to those atoms.", "The values leave out spin–orbit coupling.", "The remaining notes are on the crystal's structure and ground state.", "r²SCAN+U can choose the wrong magnetic order, or give one to a crystal that really has none.", "A U can give moments to a compound with one d electron that really has none, as it does the metal SrVO₃, and VO₂, whose ions really pair."], "structure": {"cell": {"a": 5.768, "c": 7.969}, "sites": [["Ba", "4d", 0, 0.5, 0.25], ["Sn", "2a", 0, 0, 0], ["V", "2b", 0, 0, 0.5], ["O", "4e", 0, 0, 0.2656], ["O", "8h", 0.2523, 0.2523, 0]], "relaxed_in": "r²SCAN+U (U = 1 eV on V)", "starting_structure": "a calculated one from the Alexandria database"}, "values": {"mean_charges_e": {"Ba": 1.58, "Sn": 2.55, "V": 2.22, "O": -1.32}, "charges_of_unlike_sites_e": {"O1": -1.28, "O2": -1.34}, "mean_basin_volumes_Å3": {"Ba": 20.7, "Sn": 9.6, "V": 7.0, "O": 12.4}}, "ground_state": {"method": "r²SCAN+U", "program": "our DFT code", "energy_above_hull_meV_per_atom": 86, "magnetic_order": "antiferromagnetic"}, "run_times": {"this_property": ["Our DFT code, r²SCAN+U single point with Bader charges (20 atoms, 192 k-points, spin-polarised): 32 s on 16 vCPUs (AMD EPYC)."]}}